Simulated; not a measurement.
{"formula": "Sr3Mg7Pt4", "space_group": "C2/m", "property": "plasma frequency and Fermi velocity", "method": {"name": "r²SCAN", "program": "The DFT code and BoltzTraP2 26.3.1", "known_error": "In our tests on 28 metals, its plasma frequencies missed the measured ones by 13% in the median and were mostly too high, most of all in the magnets Fe and FeSn, at 1.7 and 2.6 times the measured."}, "notes": ["BoltzTraP2 interpolated the bands from 3692 irreducible k-points. The sums over the Fermi surface are at 300 K, without spin–orbit coupling. The plasma frequency is Drude's, unscreened. All electrons are taken to have one mean free path λ, which isn't calculated. Correlations that make electrons heavier are left out."], "structure": {"cell": {"a": 16.804, "b": 4.397, "c": 10.589, "beta": 125.22}, "sites": [["Sr", "2a", 0, 0, 0], ["Sr", "4i", 0.3059, 0, 0.2923], ["Mg", "2c", 0, 0, 0.5], ["Mg", "4i", 0.1698, 0, 0.4257], ["Mg", "4i", 0.3156, 0, 0.9822], ["Mg", "4i", 0.4897, 0, 0.716], ["Pt", "4i", 0.1077, 0, 0.8175], ["Pt", "4i", 0.3345, 0, 0.7265]], "relaxed_in": "r²SCAN", "starting_structure": "a calculated one from the Alexandria database"}, "values": {"plasma_frequency_eV": 3.67, "rms_fermi_velocity_1e5_m_per_s": 5.35, "resistivity_times_mean_free_path_1e-16_ohm_m2": 20.8, "lowest_plasma_frequency_eV": 3.25, "highest_plasma_frequency_eV": 4.02, "resistivity_times_mean_free_path_along_best_axis_1e-16_ohm_m2": 17.5, "resistivity_times_mean_free_path_along_worst_axis_1e-16_ohm_m2": 26.0}, "ground_state": {"method": "r²SCAN", "program": "dft", "energy_above_hull_meV_per_atom": 34, "magnetic_order": "none"}, "notes_on_the_results": {"notes": ["The plasma frequency is 4.02 eV along b, 3.71 at 7° from the normal to the bc plane and 3.25 at 7° from c, with a root mean square of 3.67. On their own k-mesh, these sums have 0.41 states per eV and atom at the Fermi level.", "The resistivity times λ is 17.5 × 10⁻¹⁶ Ω m² along b, 20.5 at 6° from the normal to the bc plane and 26.0 at 6° from c, with a harmonic mean of 20.8."]}, "run_times": {"this_property": ["r²SCAN single point with band energies, 13 runs (14 atoms, 135 k-points): from 16 s (bands at 85 k-points) to 93 s (bands at 320 k-points) on 16 vCPUs, summing to 8.2 min.", "BoltzTraP2, band interpolation and Boltzmann transport, 4 runs (14 atoms, 8 bands): from 6 s (85 irreducible k-points) to 15 s (1,256 irreducible k-points) on 4 vCPUs (AMD EPYC), summing to 35 s.", "BoltzTraP2, band interpolation and Boltzmann transport (14 atoms, 8 bands, 3,692 irreducible k-points): 25 s on 32 vCPUs (AMD EPYC).", "Together these used 2.4 vCPU-hours."]}}